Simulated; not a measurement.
{"step": "RhF* → Rh* + F*", "covered_by": "Zn*, 12 in the cell, or 11.9 a nm²", "face": "Rh(111)", "about": "Part of a network of reactions for the thermal atomic layer deposition of Rh on itself. The slab was cut from the crystal at rev-vdW-DF2's lattice (a = 3.811 Å), and is 6.6 Å thick, with its lowest 50% of atoms held. In rev-vdW-DF2's tests of this slab with Cl, CO and an adatom, a finer k-mesh than the energies' moved an energy of adsorption by up to 0.01 eV (0.6%), a wider cell (where the site was the same) by 0.04 eV (2.1%), and more held layers by 0.06 eV (3.0%), where the percentages are of those energies' mean size. The clean slab has no moment in rev-vdW-DF2, but r²SCAN+rVV10 has a magnetic state that is 3 meV an atom lower, which isn't used.", "method": "Plane-wave PAW DFT in our DFT code. rev-vdW-DF2 made the structures and vibrations, from starts that learned potentials proposed, and r²SCAN+rVV10, optB88-vdW and RPBE are single points on those structures. optB88-vdW is close kin to rev-vdW-DF2, so their agreement shows little. RPBE has no dispersion, so it binds large fragments too weakly, to the slab and to each other. A star marks what is adsorbed. Energies are electronic, with no zero-point energy unless they say so. PET-MAD ran with D3 dispersion. The slab is Rh64, with its lowest 32 atoms held, in a cell of 1.01 nm² by 22.5 Å, with a dipole correction. Its k-mesh is 2×2 shifted for structures and 3×3 shifted for energies, which are extrapolated from a Gaussian smearing of 0.2 eV. Each energy had a search for lower electronic states. rev-vdW-DF2's also tested for a magnet, and the other methods have spin only where it found one. In a bond or a structure the slab's atoms are marked (s) and the layer's (l), and z is from the slab's highest atom under the layer alone. Atoms count as bonded within 1.22 times the sum of their covalent radii plus 0.1 Å, and hollows of different stacking aren't told apart. Wavenumbers are with the slab held still, so by the reduced mass the stretch of a bond to one of its atoms is too low, by up to about half where that atom is much the lighter. The layer is held still too, so the stretch of a heavy atom's bond to one of its light atoms can be several times too low. The layer serves as the surface. Its atoms stay near their places in the lowest arrangement found in which all touch the slab, and none of the slab's moves by over about 1.8 Å. Each energy is taken against that layer alone. Whatever the equation names is added to the whole layer. Whether such a layer would form, or last at a process's temperature, isn't tested here. Each reactant and product is at its lowest found, in a cell of its own with the whole layer.", "the_layer_alone_in_rev-vdW-DF2": {"copies_by_their_bonds": {"Zn to 3 Rh": 12}, "contacts_of_bonding_length_between_copies": {"Zn–Zn": 29}}, "search": "The learned potential PET-MAD began 18 scans and 40 guesses with the bonds half made, and refined the lowest. DFT tried 2 of its lowest paths, and a lower one may exist. Moves between sites are taken to be faster than the step.", "known_errors": ["Against 15 barriers of small molecules on Ru, Rh, Ir and NiAl, derived from measurements (three are those of functionals that match molecular beams, one of them RPBE), the mean absolute error was 0.41 eV (46% of the mean size) in rev-vdW-DF2, 0.50 (55%) in r²SCAN+rVV10, 0.35 (39%) in optB88-vdW and 0.16 (18%) in RPBE. On average rev-vdW-DF2 put the 7 from the gas 0.56 eV (77%) too low, the 5 splittings on the surface 0.29 eV (31%) too low and the 3 recombinations 0.28 eV (22%) too high. In rev-vdW-DF2, 29 differences between them of over 0.2 eV (0.87 on average) were 58% off, and 86% had the right sign. So rev-vdW-DF2 missed our pass mark (0.2 eV and 25%, with differences under 50% off and 85% right in sign). RPBE met it. Trends between faces are barely tested. No measured case had a halogen, a precursor or a large ligand, or was on Mo or a silicide.", "In all 26 whole reactions that were checked against tabulated enthalpies (of metal halides, carbonyls and RuO₄), all four methods put the way from the gaseous precursor to the film too far uphill, by a mean 1.6 to 1.9 eV a molecule (47% to 57% of the mean size). Their spread doesn't show this error, and how it's shared among the steps is unknown.", "That check is of clean faces. Among spectators only two values were checked, water's binding among O on Ru and CO's barrier to burning among O on Rh (with 0.44 of a layer, against the measured 0.5), and the mean absolute error was 0.18 eV (20% of the mean size) in rev-vdW-DF2, 0.33 (37%) in r²SCAN+rVV10, 0.18 (21%) in optB88-vdW and 0.27 (30%) in RPBE. These are too few for a pass.", "A lower arrangement may exist. A fragment that is no step's reactant has seldom had such a start.", "Of 161 random states and tops on covered faces, a search twice as long from another seed found one lower by over 0.1 eV for 29 (18%), by 1.12 eV at most, and only a higher one for 25. It found one for 1 of the 2 that had none.", "In 14 random cases with no spin in the narrower cells, VASP's r²SCAN+rVV10 gave the saddles' heights over their two ends within 0.008 eV of this program's on average (1.0% of their mean size), and 0.04 eV at worst."], "outcome": "The top is a saddle that was converged on DFT's forces, with a negative curvature along its mode. DFT relaxations from its two sides gave the structures before and after it. Those could stop at 0.05 eV/Å, so either may be a shelf and no true minimum.", "top_above_the_reactants_eV": {"covered": {"rev-vdW-DF2": 0.15, "r²SCAN+rVV10": 0.13, "optB88-vdW": 0.14, "RPBE": 0.17, "range": "0.04 eV, 27% of their mean size (0.02 eV without RPBE)"}, "clean": {"rev-vdW-DF2": 0.75, "r²SCAN+rVV10": 0.7, "optB88-vdW": 0.69, "RPBE": 0.83}}, "top_above_the_products_eV": {"covered": {"rev-vdW-DF2": 0.29, "r²SCAN+rVV10": 0.06, "optB88-vdW": 0.35, "RPBE": 0.31, "range": "0.29 eV, 115% of their mean size (0.29 eV without RPBE)"}, "clean": {"rev-vdW-DF2": 0.11, "r²SCAN+rVV10": 0.17, "optB88-vdW": 0.09, "RPBE": 0.02}}, "reaction_energy_eV": {"covered": {"rev-vdW-DF2": -0.14, "r²SCAN+rVV10": 0.07, "optB88-vdW": -0.22, "RPBE": -0.13, "range": "0.29 eV, 207% of their mean size (0.29 eV without RPBE)", "signs": "differ"}, "clean": {"rev-vdW-DF2": 0.64, "r²SCAN+rVV10": 0.53, "optB88-vdW": 0.6, "RPBE": 0.81}}, "rise_of_the_top_from_the_clean_face_eV": {"rev-vdW-DF2": -2.02, "r²SCAN+rVV10": -2.28, "optB88-vdW": -1.98, "RPBE": -1.91, "range": "0.37 eV, 18% of their mean size (0.30 eV without RPBE)", "signs": "agree"}, "rates": {"about": "By transition-state theory, at kT/h over the highest in free energy of the top and the two sides, with no tunnelling, diffusion or count of equivalent paths. Where two fragments meet, a constant is per site, and is to be multiplied by both coverages. The adsorbate's atoms vibrate harmonically on a rigid slab, with imaginary modes and those under 50 cm⁻¹ raised to that, which understates the entropy of what is loosely bound. They leave out the layer's own vibrations and the entropy of its arrangements.", "°C": [200, 300, 400], "forward": {"rev-vdW-DF2_zero_point_change_to_the_top_eV": -0.01, "rev-vdW-DF2_prefactor_over_the_top_at_300_°C_per_s": "2.3e+12", "log10_rate_constant_per_s": {"rev-vdW-DF2": [10.8, 11.1, 11.3], "r²SCAN+rVV10": [11.0, 11.3, 11.4], "optB88-vdW": [11.0, 11.2, 11.4], "RPBE": [10.6, 10.9, 11.1], "range": [0.4, 0.4, 0.3], "range_without_RPBE": [0.2, 0.2, 0.1]}}, "backward": {"rev-vdW-DF2_zero_point_change_to_the_top_eV": -0.01, "rev-vdW-DF2_prefactor_over_the_top_at_300_°C_per_s": "3.4e+12", "log10_rate_constant_per_s": {"rev-vdW-DF2": [9.6, 10.1, 10.5], "r²SCAN+rVV10": [12.0, 12.1, 12.2], "optB88-vdW": [8.9, 9.5, 10.0], "RPBE": [9.4, 9.9, 10.3], "range": [3.1, 2.6, 2.2], "range_without_RPBE": [3.1, 2.6, 2.2]}}}, "in_rev-vdW-DF2": {"apart": {"RhF*": "Rh to 3 Rh and 4 Zn; F to 1 Zn", "Rh*": "Rh to 3 Rh and 4 Zn", "F*": "F to 2 Zn"}, "along_the_path": {"before": {"eV_against_the_top_on_the_structures_mesh": -0.15, "parting_Rh1–F2_Å": 2.16, "bonded": "Rh to 3 Rh and 4 Zn; F to 1 Zn"}, "top": {"eV_against_the_top_on_the_structures_mesh": 0.0, "parting_Rh1–F2_Å": 2.76, "bonded": "Rh to 3 Rh and 4 Zn; F to 2 Zn"}, "after": {"eV_against_the_top_on_the_structures_mesh": -0.53, "parting_Rh1–F2_Å": 5.28, "bonded": "Rh to 3 Rh and 4 Zn; F to 2 Zn"}}, "at_the_top": {"bonds_to_the_slab_Å": {"Rh1–Zn(l)": [2.53, 2.57, 2.68, 2.73], "Rh1–Rh(s)": [2.6, 2.63, 2.71], "F2–Zn(l)": [2.02, 2.09]}, "bader_charge_e": -0.94, "bader_charges_e": {"Rh1": -0.21, "F2": -0.73}, "work_function_eV": {"the_layer_alone": 4.59, "with_it": 4.86}, "wavenumbers_cm-1": "58i 123 137 158 174 322", "structure_Å": "Rh1 0.00 0.00 2.12; F2 2.12 0.96 3.61; Rh(s) 1.41 -0.85 -0.03; Rh(s) 0.11 1.47 -0.05; Rh(s) -1.21 -0.85 -0.03; Zn(l) -2.53 -0.14 2.11; Zn(l) 1.42 2.28 2.15; Zn(l) -1.26 2.24 2.13; Zn(l) 2.71 -0.24 2.10"}}, "notes_on_the_results": {"doubts": ["F* moves an atom of the slab or the layer by 1.43 Å, so it doesn't simply lie on the face as that was cut."]}, "run_times": ["a search for a fragment's layers with the learned potential PET-MAD (84 atoms): 1,088 s on 16 vCPUs (AMD EPYC).", "anneals by molecular dynamics, and relaxations with a learned potential, and not DFT (76 atoms): 107 s on one shared H100.", "relaxations with a learned potential, and not DFT (76 atoms): 2 s on one shared H100.", "rev-vdW-DF2 relaxation of a slab in our DFT code, 4 runs (76 atoms): 39 to 67 s each on 16 vCPUs (AMD EPYC).", "rev-vdW-DF2 single point on a slab in our DFT code, with a search for lower electronic states, 3 runs (76 to 78 atoms): 20 to 299 s each on 16 vCPUs (AMD EPYC).", "a search for a fragment's poses with the learned potential PET-MAD (78 atoms): 303 s on 16 vCPUs (Intel Xeon).", "a search for a step's saddles with the learned potential PET-MAD (78 atoms): 1,001 s on 16 vCPUs (Intel Xeon).", "rev-vdW-DF2 search for a saddle and its ends in our DFT code, with the learned potential PET-MAD choosing the steps (78 atoms): 2,118 s on 16 vCPUs (Intel Xeon).", "r²SCAN+rVV10 single point on a slab in our DFT code, with a search for lower electronic states, 2 runs (76 to 78 atoms): 129 to 258 s each on 16 vCPUs (AMD EPYC, Intel Xeon).", "optB88-vdW single point on a slab in our DFT code, with a search for lower electronic states, 2 runs (76 to 78 atoms): 63 to 94 s each on 16 vCPUs (AMD EPYC, Intel Xeon).", "RPBE single point on a slab in our DFT code, with a search for lower electronic states, 2 runs (76 to 78 atoms): 34 to 62 s each on 16 vCPUs (AMD EPYC, Intel Xeon).", "rev-vdW-DF2 force constants of an adsorbate by finite differences in our DFT code (78 atoms): 469 s on 16 vCPUs (Intel Xeon)."]}